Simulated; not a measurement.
{"formula": "ZrRhIrCu", "space_group": "Pmmm", "property": "optical response and colour of a metal", "method": {"name": "r²SCAN", "program": "dft", "known_error": "In our tests on 21 metals, its reflectance near 633 nm missed the measured one by 4 percentage points in the median, but by 19 to 28 in copper, TiN and AuAl₂, and in an earlier test by 38 in VN."}, "notes": ["The spectrum is that of independent particles, without local fields or spin–orbit coupling. The free electrons' damping isn't calculated, but taken as 0.1 eV. The transitions between bands are smeared by 0.1 eV, and their lifetimes, which would smooth peaks and dips, are left out.", "A reflectance is a flat surface's at normal incidence, and the colour is that of its mirror reflection in daylight. They and ε are means over polarisations. The film is free-standing and has that mean ε, and the sunlight is AM1.5G. The sphere is far smaller than the wavelength, and a value for a range is a mean over photon energy.", "r²SCAN puts the filled d bands of Cu too high, so any transitions from them begin too low, in a true metal by some tenths of an eV.", "The lowest plasmon is taken as the first energy at which ε₁ rises through zero with an ε₂ under 2, or under 5 if that zero is sharp. The strongest peak of energy loss can lie far higher. Over 8 eV ε₁ often grazes zero, so the plasmon can be many eV wide, and another zero could have counted. Its energy hasn't been tested against measurement."], "structure": {"cell": {"a": 3.708, "b": 3.992, "c": 4.026}, "sites": [["Zr", "1a", 0, 0, 0], ["Rh", "1f", 0.5, 0.5, 0], ["Ir", "1d", 0.5, 0, 0.5], ["Cu", "1g", 0, 0.5, 0.5]], "relaxed_in": "r²SCAN", "starting_structure": "a calculated one from the Alexandria database"}, "values": {"unscreened_plasma_energy_of_free_electrons_eV": 4.45, "least_unscreened_plasma_energy_over_polarisations_eV": 3.57, "polarisation_of_plasmon_and_onset": "along b", "lowest_plasmon_eV": 13.33, "interband_onset_eV": null, "reflectance_percent": {"450 nm": 61, "550 nm": 59, "633 nm": 58, "650 nm": 58}, "permittivity_at_633_nm": {"ε1": 16, "ε2": 36}, "interband_ε2": {"0.5 eV": 40, "0.75 eV": 29, "1 eV": 24, "1.25 eV": 17, "1.5 eV": 18, "2 eV": 36, "3 eV": 26, "5 eV": 10}, "colour_CIELAB": {"L*": 81, "a*": 1, "b*": -2, "C*": 2}, "sunlight_absorbed_by_an_opaque_piece_percent": 42, "daylight_through_a_10_nm_film_percent": 12, "width_of_hyperbolic_range_eV": 0.0, "absorption_of_a_small_sphere_in_water_um2_per_um3": {"400 to 700 nm": 7.8, "700 to 1350 nm": 4.1}, "mean_interband_ε2_from_800_to_2500_nm": 24}, "ground_state": {"method": "r²SCAN", "program": "dft", "energy_above_hull_meV_per_atom": 27, "magnetic_order": "none"}, "notes_on_the_results": {"notes": ["The free electrons' plasma energy is 4.45 eV (3.6 along a, 5.1 along b and 4.6 along c). The plasmon is given for light polarised along b, where the crystal conducts best. That polarisation's ε₁ first rises through zero at 1.33 eV, but with an ε₂ of 14 that is too damped to count as a plasmon. The lowest zero that is sharp, or has little loss, is the plasmon at 13.33 eV.", "Up to 8 eV, the mean ε₂ of the transitions between bands has a local peak of 36 at 2.0 eV. For light polarised along b, the ε₂ of the transitions between bands is already over 1 at 0.3 eV, the lowest energy that is looked at, so no onset is given. A clear window, in which it stays under 1 just above the plasmon, is looked for only where the plasmon lies under 5 eV.", "At 633 nm, depending on the polarisation, it reflects 62% along a, 56% along b and 57% along c, a contrast of 6 points.", "Between 0.5 and 5 eV, a small sphere of it in water absorbs with its most prominent peak at 1.35 eV, where its cross-section for each volume is 6.4 μm² per μm³ and ε is 1.1 + 13i for the polarisation that absorbs most. By 5 eV that cross-section has risen further, to 47. The sphere's plasmon needs ε₁ near −3.5 and a small ε₂.", "From 2.57 eV to 3.33 eV, ε₁ is negative for one polarisation and positive for another, and that is the widest of several such stretches. But to count as hyperbolic it has to be larger in size than ε₂ in both, and no such range is 0.05 eV wide. Within that stretch it comes nearest at 2.69 eV, where ε is −5.6 + 42i along a, 3.4 + 25i along b and 1.7 + 31i along c."]}, "run_times": {"this_property": ["r²SCAN single point with independent-particle optics (4 atoms, 972 k-points, 67 bands, k·p interpolation between the k-points): 48 s on 4 vCPUs (AMD EPYC)."]}}